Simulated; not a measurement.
{"formula": "CePtGa3", "space_group": "I4mm", "property": "orbital make-up of the electronic states", "method": {"name": "r²SCAN, with Löwdin's projections of the states", "program": "our DFT code", "known_error": "In our tests on 61 crystals, our DFT code and VASP agreed within 0.05 eV on a centre and 1 point on a share nine times in ten, but another choice of orbitals often changes a share by 10 to 60% of itself, and typically moves a centre by 0.1 eV, or by 0.3 for an early metal's d and 0.7 for a metal's p."}, "notes": ["Our DFT code projects the states on free atoms' orbitals, made orthogonal by Löwdin's method, and our own script averages over energy, so counts and shares are approximate.", "A shell's centre is the mean energy of the middle 80% of its filled states, over all its element's atoms, and its marks are the means around their 10% and 90% points. Its count includes its share of the bonds, so a formally empty shell has one too.", "Energies are from the Fermi level, and states are counted down to −12 eV, or −17 for Ce 5d, Ga 4s and Ga 4p. A shell may have gaps between its marks, so its centre is a mean and needn't be a level. Weight in a distant band can pull a mark far out, and the centre too.", "Densities of states are of both spins, and are converged to about 5%, except beside narrow peaks and in dips. Those at the Fermi level are averaged over about 0.1 eV, so beside a steep edge they take in its tail.", "The rest of the states lies in shells that aren't named, such as most elements' outer s, or in no orbital, as between the atoms. Most metals' empty p shells aren't projected on, so their neighbours' counts and shares take in part of that weight.", "The d shell of Ce is wide enough to take in part of the neighbours' states, so its weight in the filled states and at the Fermi level can be too high.", "These states are calculated without spin–orbit coupling, which would split Ce 4f and Pt 5d.", "The remaining notes are on the crystal's structure and ground state.", "r²SCAN leaves the 4f electron of trivalent Ce at the Fermi level, which can make an insulator a metal. A partly filled 4f shell has several states in r²SCAN, and a calculation can end in one that is up to 0.1 eV per atom above the lowest.", "r²SCAN can give a metal moments that are too large, or that the real one lacks, and can choose the wrong order."], "caution": "The crystal's structure or ground state is in some doubt; see the notes after the results.", "values": {"filled_shells": {"Ce 5d": {"electrons_per_atom": 2.1, "centre_eV": -2.46, "lower_mark_eV": -7.0, "upper_mark_eV": -0.3}, "Ce 4f": {"electrons_per_atom": 1.2, "centre_eV": -0.35, "lower_mark_eV": -1.5, "upper_mark_eV": -0.1}, "Pt 5d": {"electrons_per_atom": 8.9, "centre_eV": -3.7, "lower_mark_eV": -5.3, "upper_mark_eV": -2.0}, "Ga 4s": {"electrons_per_atom": 1.1, "centre_eV": -6.54, "lower_mark_eV": -9.5, "upper_mark_eV": -2.0}, "Ga 4p": {"electrons_per_atom": 2.1, "centre_eV": -3.23, "lower_mark_eV": -7.8, "upper_mark_eV": -0.6}}, "states_at_the_fermi_level_per_eV_per_atom": 0.63, "mean_states_per_eV_per_atom_in_ranges_from_the_fermi_level": {"−1.5 to 0 eV": 0.63, "−0.3 to 0 eV": 0.78, "0 to 0.3 eV": 0.5, "0 to 1.5 eV": 1.23}, "shares_at_the_fermi_level_percent": {"Ce 4f": 38, "Ga 4p": 28, "Ce 5d": 21, "Pt 5d": 7, "Ga 4s": 4, "the rest": 4}, "states_at_the_fermi_level_per_eV_per_atom_of_its_element": {"Ce 5d": 0.65, "Ce 4f": 1.19, "Pt 5d": 0.21, "Ga 4s": 0.037, "Ga 4p": 0.29}}, "structure": {"cell": {"a": 4.323, "c": 10.498}, "sites": [["Ce", "2a", 0, 0, 0], ["Pt", "2a", 0, 0, 0.3575], ["Ga", "2a", 0, 0, 0.5901], ["Ga", "4b", 0, 0.5, 0.2391]], "relaxed_in": "r²SCAN", "starting_structure": "a calculated one from the Open Quantum Materials Database"}, "ground_state": {"method": "r²SCAN", "program": "our DFT code", "energy_above_hull_meV_per_atom": 6, "magnetic_order": "antiferromagnetic", "kind_of_order_is_decided_in_this_method": false}, "notes_on_the_results": {"notes": ["Within 1.5 eV of the Fermi level the density of states, per eV and atom and averaged over about 0.1 eV, is highest (4.71) at the upper end of that range. Within 1.5 eV of the Fermi level it is lowest (0.39) at +0.35 eV.", "The remaining notes are on the crystal's structure and ground state.", "The crystal lies 6 meV per atom above another structure of this formula, one built by analogy in space group Cmcm.", "The magnetic order is undecided, since the lowest states are too close to rank with confidence."]}, "run_times": {"this_property": ["Our DFT code, r²SCAN single point with density of states (10 atoms, 9×9×9 k-mesh, 16×16×16 k-mesh for the density of states, spin-polarised): 13 min on 16 vCPUs (AMD EPYC)."]}}